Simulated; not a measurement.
{"formula": "Sc2ZrS3", "space_group": "P6_3/mmc", "property": "band gap", "method": {"name": "HSE06, without phonons or spin–orbit coupling", "program": "dft", "known_error": "In our tests HSE06 closed several narrow gaps, of up to 0.3 eV, and an optical one of 0.75 eV. A zero can also be false where the real crystal has a lower symmetry."}, "notes": ["The calculation keeps the crystal's symmetry, so it could miss a gap that needs orbitals or charges to order, or atoms to pair."], "values": {"band_gap_eV": 0.0}, "structure": {"cell": {"a": 3.6, "c": 18.961}, "sites": [["Sc", "4f", "1/3", "2/3", 0.0771], ["Zr", "2b", 0, 0, 0.25], ["S", "2a", 0, 0, 0], ["S", "4f", "1/3", "2/3", 0.6635]], "relaxed_in": "r²SCAN", "starting_structure": "a calculated one from the Alexandria database"}, "ground_state": {"method": "r²SCAN", "program": "dft", "energy_above_hull_meV_per_atom": 90, "band_gap_eV": 0.0, "magnetic_order": "none"}, "run_times": {"this_property": ["HSE06 single point with band energies (12 atoms, 128 k-points, bands at 8 k-points): 53 s on 16 vCPUs (Intel Xeon)."]}}